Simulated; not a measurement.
{"formula": "Cu5(NH3)4(CN)6", "space_group": "P2_1/c", "property": "relaxed structure and formation energy", "method": {"name": "r²SCAN+rVV10", "program": "dft", "known_error": "On molecular and organic crystals with hydrogen in our tests, none with a Hubbard U, it put 14 formation energies 0.1 eV per atom below their measured enthalpies, and made volumes 5% too small, on average. Its competing phases and elements may have used any of our builds. Put on one zero, their energies agreed within 0.13 meV per atom in nine of ten, but about one magnetic run in fifty ended in another state."}, "notes": ["The hull is built from a list of measured and predicted phases of these elements, in the same method. Most of those were relaxed by a learned potential and then loosely by DFT, which in a few left the potential's cell as it was.", "In our tests the cohesive energies of 22 transition metals missed by 0.4 eV per atom on average, and a compound carries its elements' errors in proportion.", "The formation energy leaves out zero-point energy, which matters with so much hydrogen, and in our tests those of compounds rich in N–H bonds lay 0.06 to 0.19 eV per atom below their measured enthalpies.", "A label such as Cu1 counts that element's sites, in the structure's order.", "The formation energy is relative to fcc Cu, graphite, N₂ molecules and H₂ molecules.", "Our list of phases has no other structure of this formula, so none was compared.", "Without a U, the gap in r²SCAN+rVV10 of a compound with moments on an open d shell can be several times too narrow.", "r²SCAN+rVV10 can choose the wrong magnetic order, or give one to a crystal that really has none."], "caution": "Some of these results are doubtful; see the notes after them.", "structure": {"cell": {"a": 7.135, "b": 8.821, "c": 12.654, "beta": 120.45}, "sites": [["Cu", "2a", 0, 0, 0], ["Cu", "4e", 0.3266, 0.1035, 0.5403], ["Cu", "4e", 0.3602, 0.0996, 0.8019], ["C", "4e", 0.0974, 0.015, 0.6825], ["C", "4e", 0.3981, 0.1968, 0.0828], ["C", "4e", 0.4598, 0.204, 0.354], ["N", "4e", 0.0631, 0.0394, 0.3948], ["N", "4e", 0.0875, 0.6566, 0.4177], ["N", "4e", 0.1243, 0.6231, 0.6562], ["N", "4e", 0.4513, 0.07, 0.1071], ["N", "4e", 0.4718, 0.582, 0.1122], ["H", "4e", 0.0051, 0.6501, 0.6748], ["H", "4e", 0.0338, 0.1763, 0.17], ["H", "4e", 0.1271, 0.7598, 0.4595], ["H", "4e", 0.2207, 0.6201, 0.415], ["H", "4e", 0.1945, 0.7227, 0.6544], ["H", "4e", 0.2399, 0.5633, 0.7295]], "relaxed_in": "r²SCAN+rVV10", "before_relaxation": {"source": "a measured one from the Crystallography Open Database", "space_group": "P2_1/c", "cell": {"a": 7.65, "b": 8.908, "c": 13.251, "beta": 123.09}, "sites": [["Cu", "2a", 0, 0, 0], ["Cu", "4e", 0.3211, 0.0959, 0.5279], ["Cu", "4e", 0.3677, 0.0934, 0.8135], ["C", "4e", 0.1004, 0.0134, 0.6958], ["C", "4e", 0.39, 0.1999, 0.074], ["C", "4e", 0.4665, 0.2067, 0.3571], ["N", "4e", 0.055, 0.0336, 0.3822], ["N", "4e", 0.0708, 0.656, 0.4184], ["N", "4e", 0.1351, 0.6244, 0.6529], ["N", "4e", 0.4416, 0.0788, 0.1002], ["N", "4e", 0.47, 0.5877, 0.1093], ["H", "4e", 0.0405, 0.6465, 0.67], ["H", "4e", 0.046, 0.1897, 0.1468], ["H", "4e", 0.1376, 0.7318, 0.4689], ["H", "4e", 0.1522, 0.6155, 0.3969], ["H", "4e", 0.1854, 0.7088, 0.6423], ["H", "4e", 0.2387, 0.5723, 0.7134]]}}, "values": {"formation_energy_eV_per_atom": -0.032, "energy_above_hull_meV_per_atom": 170, "cohesive_energy_eV_per_atom": 4.36, "band_gap_eV": 1.19, "gap_is_direct": false, "least_direct_gap_eV": 1.21, "density_g_per_cm3": 2.62, "volume_Å3_per_atom": 10.4, "magnetic_order": "antiferromagnetic", "kind_of_order_is_decided_in_this_method": true, "net_moment_μB_per_formula_unit": 0.0, "dimensions_of_bonding": 2, "is_polar": false, "nearest_neighbours_Å": {"N–H": 1.02, "C–N": 1.17, "Cu–C": 1.84, "Cu–N": 1.9}, "neighbours": {"Cu1": "6 N (2 at 2.01, 2 at 2.02 and 2 at 2.86 Å) [CuN₄ square]", "Cu2": "1 C at 1.84 Å and 2 N at 1.90 and 1.93 Å [CuCN₂ trigonal plane]", "Cu3": "2 C at 1.86 and 1.87 Å and 1 N at 1.95 Å [CuC₂N trigonal plane]", "C1, C2 and C3": "1 N at 1.17 Å and 1 Cu at 1.84 to 1.87 Å (N–C–Cu 176 to 178°)", "N1 and N5": "1 C at 1.17 Å and 1 Cu at 1.90 to 1.93 Å (C–N–Cu 170 to 172°)", "N2 and N3": "3 H at 1.02 Å and 1 Cu at 2.01 to 2.02 Å", "N4": "1 C at 1.17 Å and 2 Cu at 1.95 and 2.86 Å", "H1": "1 N at 1.02 Å", "H2": "1 N at 1.02 Å, facing 1 N at 3.00 Å (N–H···N 125°, beyond van der Waals contact)", "H3, H4 and H5": "1 N at 1.02 Å, facing 1 N at 2.53 to 2.65 Å (N–H···N 113 to 171°)", "H6": "1 N at 1.02 Å, facing 1 N at 2.39 Å (N–H···N 174°)"}, "shortest_distances_of_other_pairs_Å": {"Cu–Cu": 3.2}, "lowest_mixture_of_other_formulas": [{"formula": "C3H6N6", "space_group": "P2_1/c", "share_of_atoms": 0.682, "formation_energy_eV_per_atom": -0.23}, {"formula": "Cu", "share_of_atoms": 0.151}, {"formula": "NH3", "space_group": "P2_13", "share_of_atoms": 0.121, "formation_energy_eV_per_atom": -0.365, "structure_is_from": "the Materials Project"}, {"formula": "C", "share_of_atoms": 0.045}], "energy_above_that_mixture_meV_per_atom": 170}, "measured": ["Measured at 295 K: a = 7.650 Å, b = 8.908 Å, c = 13.251 Å and β = 123.09° (Jia and Hou, Acta Crystallographica C, 2012; COD 2018404). The relaxed volume is 9.2% smaller. In the measured cell, the relaxed fractional coordinates put every atom but H within 0.17 Å of its measured place, and every H within 0.45 Å. A measured place of H is often rough, above all where it was found with X-rays, which hardly see H and put it too near the atom that it is bonded to. One C atom's nearest N in the measured crystal lies at 1.14 Å, and in the relaxed one those two lie 1.17 Å apart. Either the calculation or the measurement may be at fault, since published coordinates are often much less sure than the cell.", "Measured: volume 11.46 Å³/atom (295 K, diffraction)."], "notes_on_the_results": {"notes": ["DFT reaches this structure both by itself and after a learned potential has taken the relaxation's first steps. No distortion of lower symmetry was looked for, except any that an order of spins or orbitals brings, so the crystal may be unstable against one.", "Its volume ends 9% smaller and its cell's a ends 7% shorter than in the measured structure from which it began. The calculation leaves out thermal and zero-point expansion.", "Through its 6 N, Cu1 shares corners with 2 Cu (Cu–N–Cu 113°). Through its 2 N, Cu2 shares no corner. Through its 1 N, Cu3 shares a corner with 1 Cu (Cu–N–Cu 113°). That count leaves out C.", "The strongest bonds, judged by their lengths, form layers and separate CuN₄H₁₂ groups, and the shortest contact between those is N–H at 2.39 Å. Between atoms other than H it is Cu–N at 2.86 Å.", "The spins lie 7.1 Å or more apart and hardly couple, so they would be paramagnetic at all but the lowest temperatures.", "The band gap is indirect, from a point near k = (0.49, 0.16, 0.02) to the zone-boundary point k = (0, 0.5, 0.5). The least direct gap lies at a point near k = (0.43, 0.21, −0.85). Here k is in the reciprocal axes of the conventional cell."]}, "run_times": {"relaxation_and_ground_state": ["r²SCAN+rVV10 single point, 6 runs (spin-polarised): from 3 s (66 atoms, 12 k-points, light settings) to 4 s (66 atoms, 12 k-points) on one H100 GPU, summing to 20 s.", "r²SCAN+rVV10 single point (66 atoms, 12 k-points, light settings): 12 s on 4 vCPUs (AMD EPYC 9R45).", "r²SCAN+rVV10 single point, 12 runs (spin-polarised, light settings): from 12 s (66 atoms, 18 k-points) to 1.8 min (132 atoms, 24 k-points) on 16 vCPUs (AMD EPYC), summing to 8.6 min.", "r²SCAN+rVV10 relaxation, 4 runs (66 atoms, spin-polarised): from 19 s (16 k-points, 2 steps) to 68 s (24 k-points, 12 steps) on 16 vCPUs, summing to 2.6 min.", "r²SCAN+rVV10 relaxation, 4 runs (66 atoms, spin-polarised): from 4 s (72 k-points, 2 steps) to 10 s (24 k-points, 13 steps) on one H100 GPU, summing to 25 s.", "r²SCAN+rVV10 single point with band energies (66 atoms, 72 k-points, bands at 66 k-points, spin-polarised): 2.7 min on 16 vCPUs (AMD EPYC).", "r²SCAN+rVV10 single point with band energies, 2 runs (66 atoms, 72 k-points, spin-polarised): 5 s (bands at 17 k-points) and 6 s (bands at 85 k-points) on one H100 GPU.", "Together these used 3.7 vCPU-hours and 56 s of an H100."]}}